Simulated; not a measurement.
{"series": "Core levels after a step on α-cristobalite SiO₂(101) with 4.9 single silanols per nm²: first FeCp₂ binds at O–H and loses Cp as CpH; and in this step HY replaces the grafted group's Cp with Y, releasing CpH", "what_changes": "the molecule HY", "about": "These values are gathered from the members' own records, and the series may have further members that aren't given here. A pair of members is compared in the methods that have both. The methods disagree on it if two put it in opposite orders, each by more than any stated margin, and it's otherwise too close to tell if one is within that margin. Signs are counted likewise. A percentage is null where the mean size is within the margin. Agreement between methods doesn't show that they're right.", "quantities": [{"quantity": "Fe 2p3/2 binding energy from the clean face's vacuum level, in eV", "methods_and_checks": ["Plane-wave PAW DFT in VASP 6.6.1, as the difference of total energies with and without a core hole, corrected on a surface for the hole's periodic images. Each functional takes the same structure, which r²SCAN+rVV10 in our DFT code relaxed, mostly from a learned potential's proposal. Each element's binding energies are tied to one measured line, so the functionals' agreement on their size shows little, and it's their changes between members that test them. The runs have a frozen core, and on our test molecules r²SCAN's 2p shifts of Al, Si, P and S were on average 6 to 7% larger than all-electron PySCF's, by up to 0.6 eV, and some metals' were off by as large a share or more. A small shift whose initial- and final-state parts nearly cancel can be off by a larger one. A member with unlike atoms of an element gives the sort that its note names. Unless the quantity names an element, that atom can be of another element from one member to the next, as the one that binds comes first. Outside metals each face has its own zero, its vacuum level, so a change of binding energy between faces includes that of their potentials, and spectra wouldn't show it as it stands. Members can differ in their site and coverage, and their own records have the known errors."], "members": [{"member": "HCOOH", "note": "2p3/2 of Fe in CHFeO2, bonded to 2 O, and to 2 O of the surface; its own record has a doubt; its sort is unchecked against measurements. Its energy was slow to settle, probably as electrons drifted into a level that the hole pulls down, so every functional's value may include some or all of that transfer.", "r²SCAN": 715.91, "HSE06": 716.91, "PBEsol": 715.35}, {"member": "H₂O", "note": "2p3/2 of Fe in FeHO, bonded to O, and to 2 O of the surface; its own record has a doubt; its sort is unchecked against measurements. Its energy was slow to settle, probably as electrons drifted into a level that the hole pulls down, so every functional's value may include some or all of that transfer.", "r²SCAN": 715.76, "HSE06": 716.67, "PBEsol": 715.23}, {"member": "H₂S", "note": "2p3/2 of Fe in FeHS, bonded to S, and to 2 O of the surface; its own record has a doubt; its sort is unchecked against measurements. Its energy was slow to settle, probably as electrons drifted into a level that the hole pulls down, so every functional's value may include some or all of that transfer.", "r²SCAN": 715.71, "HSE06": 716.46, "PBEsol": 715.27}], "agreement": {"margin": 0.1, "all methods": {"on_each_member's_sign": {"agree": 3, "disagree": 0}, "on_each_pair's_order": {"agree": 1, "disagree": 0, "too_close_to_tell": 2}}, "HSE06 against r²SCAN": {"on_each_member's_sign": {"agree": 3, "disagree": 0}, "on_each_pair's_order": {"agree": 2, "disagree": 0, "too_close_to_tell": 1}, "mean_difference": 0.887, "mean_absolute_difference_as_percent_of_the_mean_size": 0.1, "mean_absolute_difference_in_changes_between_members_as_percent_of_their_mean_size": 125.0}, "PBEsol against r²SCAN": {"on_each_member's_sign": {"agree": 3, "disagree": 0}, "on_each_pair's_order": {"agree": 1, "disagree": 0, "too_close_to_tell": 2}, "mean_difference": -0.51, "mean_absolute_difference_as_percent_of_the_mean_size": 0.1, "mean_absolute_difference_in_changes_between_members_as_percent_of_their_mean_size": 60.0}}}, {"quantity": "O 1s binding energy from the clean face's vacuum level, in eV", "methods_and_checks": ["Plane-wave PAW DFT in VASP 6.6.1, as the difference of total energies with and without a core hole, corrected on a surface for the hole's periodic images. Each functional takes the same structure, which r²SCAN+rVV10 in our DFT code relaxed, mostly from a learned potential's proposal. Each element's binding energies are tied to one measured line, so the functionals' agreement on their size shows little, and it's their changes between members that test them. The runs have a frozen core, and on our test molecules r²SCAN's 2p shifts of Al, Si, P and S were on average 6 to 7% larger than all-electron PySCF's, by up to 0.6 eV, and some metals' were off by as large a share or more. A small shift whose initial- and final-state parts nearly cancel can be off by a larger one. A member with unlike atoms of an element gives the sort that its note names. Unless the quantity names an element, that atom can be of another element from one member to the next, as the one that binds comes first. Outside metals each face has its own zero, its vacuum level, so a change of binding energy between faces includes that of their potentials, and spectra wouldn't show it as it stands. Members can differ in their site and coverage, and their own records have the known errors."], "members": [{"member": "HCOOH", "note": "1s of O in CHFeO2, bonded to C and Fe; its own record has a doubt; its sort is unchecked against measurements. Its energy was slow to settle, probably as electrons drifted into a level that the hole pulls down, so every functional's value may include some or all of that transfer.", "PBEsol": 538.11}, {"member": "H₂O", "note": "1s of O in FeHO, bonded to H and Fe; its own record has a doubt; its sort is unchecked against measurements", "r²SCAN": 537.11, "HSE06": 537.04, "PBEsol": 537.2}]}, {"quantity": "shift from the substrate's own line, of a surface atom that the species has changed, in eV", "methods_and_checks": ["Plane-wave PAW DFT in VASP 6.6.1, as the difference of total energies with and without a core hole, corrected on a surface for the hole's periodic images. Each functional takes the same structure, which r²SCAN+rVV10 in our DFT code relaxed, mostly from a learned potential's proposal. Each element's binding energies are tied to one measured line, so the functionals' agreement on their size shows little, and it's their changes between members that test them. The runs have a frozen core, and on our test molecules r²SCAN's 2p shifts of Al, Si, P and S were on average 6 to 7% larger than all-electron PySCF's, by up to 0.6 eV, and some metals' were off by as large a share or more. A small shift whose initial- and final-state parts nearly cancel can be off by a larger one. A member with unlike atoms of an element gives the sort that its note names. Unless the quantity names an element, that atom can be of another element from one member to the next, as the one that binds comes first. Outside metals each face has its own zero, its vacuum level, so a change of binding energy between faces includes that of their potentials, and spectra wouldn't show it as it stands. Members can differ in their site and coverage, and their own records have the known errors."], "members": [{"member": "HCOOH", "note": "1s of surface O bonded to Si, and to Fe of the species; its own record has a doubt; its sort is unchecked against measurements. Its energy was slow to settle, probably as electrons drifted into a level that the hole pulls down, so every functional's value may include some or all of that transfer.", "r²SCAN": -1.51, "HSE06": -1.55, "PBEsol": -1.37}, {"member": "H₂O", "note": "1s of surface O bonded to Si, and to Fe of the species; its own record has a doubt; its sort is unchecked against measurements. Its energy was slow to settle, probably as electrons drifted into a level that the hole pulls down, so every functional's value may include some or all of that transfer.", "r²SCAN": -1.68, "HSE06": -1.71, "PBEsol": -1.53}, {"member": "H₂S", "note": "1s of surface O bonded to Si, and to Fe of the species; its sort is unchecked against measurements", "r²SCAN": -1.4, "HSE06": -1.44, "PBEsol": -1.27}], "agreement": {"margin": 0.1, "all methods": {"on_each_member's_sign": {"agree": 3, "disagree": 0}, "on_each_pair's_order": {"agree": 2, "disagree": 0, "too_close_to_tell": 1}}, "HSE06 against r²SCAN": {"on_each_member's_sign": {"agree": 3, "disagree": 0}, "on_each_pair's_order": {"agree": 3, "disagree": 0}, "mean_difference": -0.0367, "mean_absolute_difference_as_percent_of_the_mean_size": 2.4, "mean_absolute_difference_in_changes_between_members_as_percent_of_their_mean_size": 3.6}, "PBEsol against r²SCAN": {"on_each_member's_sign": {"agree": 3, "disagree": 0}, "on_each_pair's_order": {"agree": 2, "disagree": 0, "too_close_to_tell": 1}, "mean_difference": 0.14, "mean_absolute_difference_as_percent_of_the_mean_size": 9.2, "mean_absolute_difference_in_changes_between_members_as_percent_of_their_mean_size": 7.1}}}]}